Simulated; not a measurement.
{"formula": "La2MgRuC", "space_group": "P4/mmm", "property": "Bader charges", "method": {"name": "r²SCAN, with Bader's analysis of the density", "program": "our DFT code", "known_error": "In our tests on over 100 crystals, our DFT code's and VASP's mean charges of an element differed by 0.01 e in the median, and by about 0.3 e at most, in perchlorates, where our DFT code's match a calculation with all the electrons."}, "notes": ["A Bader charge is not an oxidation state: in a salt it's usually smaller, and in an alloy it also counts how the atoms share the space.", "Our own script averages the atoms' charges, and gives any maximum of the density on a bond between two like atoms of a non-metal or metalloid to those atoms.", "Electrons between the atoms, as in an electride, count as an atom's unless the density has a maximum there."], "values": {"mean_charges_e": {"La": 1.22, "Mg": -0.17, "Ru": -0.86, "C": -1.41}, "mean_basin_volumes_Å3": {"La": 25.2, "Mg": 23.6, "Ru": 28.3, "C": 13.1}}, "structure": {"cell": {"a": 5.418, "c": 3.933}, "sites": [["La", "2e", 0, 0.5, 0.5], ["Mg", "1a", 0, 0, 0], ["Ru", "1c", 0.5, 0.5, 0], ["C", "1d", 0.5, 0.5, 0.5]], "relaxed_in": "r²SCAN", "starting_structure": "a calculated one from the Alexandria database"}, "ground_state": {"method": "r²SCAN", "program": "our DFT code", "energy_above_hull_meV_per_atom": 74, "magnetic_order": "none"}, "run_times": {"this_property": ["Our DFT code, r²SCAN single point with Bader charges (5 atoms, 784 k-points): 14 s on 4 vCPUs (AMD EPYC)."]}}